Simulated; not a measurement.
{"formula": "Mg3Si2O5(OH)4", "space_group": "P31m", "property": "Seebeck coefficient against doping and temperature", "of": {"carriers": "holes"}, "method": {"name": "Boltzmann equation at a constant relaxation time, on r²SCAN's bands with spin–orbit coupling and without rVV10", "program": "The DFT code and BoltzTraP2 26.3.1", "known_error": "In our only tests with gaps over 1 eV in r²SCAN, on three oxides and TiCoSb, whose gaps reach 2.2 eV, it fell short of all 14 measured coefficients, typically by a third."}, "notes": ["BoltzTraP2 interpolated the bands from 76 k-points that symmetry leaves distinct, and misses further points near the edges by about 1 meV.", "Each mass is that of one parabolic band with as many holes and the same conductivity or Seebeck coefficient.", "While one sign of carrier conducts, the coefficient depends on how the relaxation time changes with energy, and not on its length. The second set of values has scattering in proportion to the density of states, which in doped crystals missed measurements by more, nearly always falling short, and sometimes had the wrong sign.", "Doping only moves the Fermi level in the static crystal's bands, which is crude at 10²¹ per cm³. Phonon drag and polarons are left out, and whether the crystal can be so doped or so heated isn't calculated.", "The remaining notes are on the crystal's structure and ground state.", "The gap in r²SCAN+rVV10 is typically 20 to 30% too narrow, by our tests."], "caution": "Some of these results are doubtful; see the notes after them.", "values": {"net_doping_per_cm3": [1e+18, 1e+19, 1e+20, 1e+21], "seebeck_coefficient_microvolt_per_K": {"300 K": [754, 555, 358, 165], "600 K": [816, 618, 420, 222], "900 K": [846, 648, 449, 250]}, "seebeck_coefficient_with_scattering_by_density_of_states_microvolt_per_K": {"300 K": [722, 524, 330, 154], "600 K": [804, 606, 408, 213], "900 K": [834, 635, 437, 238]}, "seebeck_coefficient_by_axis_microvolt_per_K": {"a": {"300 K": [754, 555, 358, 165], "600 K": [816, 618, 420, 221], "900 K": [846, 648, 449, 250]}, "c": {"300 K": [731, 533, 340, 179], "600 K": [858, 661, 463, 273], "900 K": [909, 711, 513, 316]}}, "conductivity_over_relaxation_time_1e18_per_ohm_m_s": {"300 K": [0.006, 0.06, 0.6, 6.1], "600 K": [0.0062, 0.062, 0.62, 6.2], "900 K": [0.006, 0.06, 0.6, 6.0]}, "conductivity_over_relaxation_time_by_axis_1e18_per_ohm_m_s": {"a": {"300 K": [0.009, 0.09, 0.9, 9.2], "600 K": [0.0092, 0.092, 0.92, 9.3], "900 K": [0.009, 0.09, 0.9, 9.0]}, "c": {"300 K": [1.2e-05, 0.00012, 0.0012, 0.011], "600 K": [1.4e-05, 0.00014, 0.0014, 0.014], "900 K": [1.7e-05, 0.00017, 0.0017, 0.018]}}, "fermi_level_below_the_valence_band_top_eV": {"300 K": [-0.16, -0.1, -0.04, 0.03], "600 K": [-0.37, -0.25, -0.13, 0.0], "900 K": [-0.6, -0.42, -0.24, -0.05]}, "conductivity_mass_in_electron_masses": {"300 K": [4.7, 4.7, 4.7, 4.6], "600 K": [4.6, 4.6, 4.6, 4.5], "900 K": [4.7, 4.7, 4.7, 4.7]}, "seebeck_mass_in_electron_masses": {"300 K": [7.5, 7.5, 7.5, 7.0], "600 K": [6.1, 6.1, 6.1, 5.8], "900 K": [5.1, 5.1, 5.1, 4.9]}, "highest_power_factor_over_relaxation_time_1e10_W_per_m_K2_s": {"300 K": 17, "600 K": 30, "900 K": 37}, "doping_at_that_power_factor_per_cm3": {"300 K": 1e+21, "600 K": 1e+21, "900 K": 1e+21}, "seebeck_coefficient_at_that_power_factor_microvolt_per_K": {"300 K": 165, "600 K": 222, "900 K": 250}, "gap_of_these_bands_eV": 5.08}, "structure": {"cell": {"a": 5.302, "c": 7.216}, "sites": [["Mg", "3c", 0.3316, 0, 0], ["H", "1a", 0, 0, 0.2891], ["H", "3c", 0.6527, 0, 0.7329], ["Si", "2b", "1/3", "2/3", 0.3837], ["O", "1a", 0, 0, 0.1562], ["O", "2b", "1/3", "2/3", 0.1629], ["O", "3c", 0.5076, 0, 0.4675], ["O", "3c", 0.6656, 0, 0.8657]], "relaxed_in": "r²SCAN+rVV10", "starting_structure": "a measured one from the Crystallography Open Database"}, "ground_state": {"method": "r²SCAN+rVV10", "program": "dft", "energy_above_hull_meV_per_atom": 0, "magnetic_order": "none"}, "notes_on_the_results": {"notes": ["The bands have a gap of 5.08 eV, against a gap of 5.09 eV without spin–orbit coupling. Without spin–orbit coupling the ground state has a narrower gap, of 4.98 eV, but these bands' own was kept.", "Within 0.3 eV of their top, the valence bands have maxima at A (one valley) and at A (one valley, 0.02 eV lower). Valleys with a barrier of under 15 meV between them count as one.", "The values without an axis are for grains of all orientations side by side. It can conduct under 5% as well along c as it does at best, so the coefficient there is of little use.", "The highest power factor is sought among the dopings of 10¹⁷ to 10²¹ per cm³ that give the coefficient the carriers' own sign, and leave the Fermi level within 0.5 eV of the gap. At 300, 600 and 900 K it is still rising at one of those limits."]}, "run_times": {"this_property": ["r²SCAN single point, 2 runs (18 atoms): 8 s (81 k-points) and 13 s (245 k-points) on 4 vCPUs (AMD EPYC).", "r²SCAN single point with band energies, 2 runs (18 atoms, 81 k-points): 10 s (bands at 6 k-points) and 17 s (bands at 51 k-points) on 4 vCPUs (AMD EPYC).", "r²SCAN+SOC single point with band energies, 3 runs (18 atoms, 81 k-points): from 11 s (bands at 32 k-points) to 20 s (bands at 62 k-points) on 16 vCPUs (Intel Xeon), summing to 42 s.", "BoltzTraP2, band interpolation and Boltzmann transport (18 atoms, 14 bands, 76 irreducible k-points): 6 s on 4 vCPUs (Intel Xeon).", "BoltzTraP2, band interpolation and search for valleys (18 atoms, 14 bands, 76 irreducible k-points): 2 s on 4 vCPUs (Intel Xeon).", "Together these used 15 vCPU-minutes."]}}